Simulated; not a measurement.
{"formula": "AgInSe2", "space_group": "I-42d", "property": "point defect", "of": {"defect": "N on Se's site"}, "method": {"name": "HSE06 supercell at one k-point, with the atoms held where r²SCAN+rVV10 left them after a search in PBEsol, and corrected for its size", "program": "VASP 6.6.1, with our DFT code for the band gap and the permittivities, and pydefect 0.10.1 for the correction", "known_error": "Only two deep acceptors' levels were checked, which were 0.06 and 0.13 eV deeper than measured."}, "notes": ["Only the nearest neighbours are listed, so longer bonds may be left out.", "The remaining notes are on the crystal's structure and ground state.", "r²SCAN+rVV10 puts Cu's and Ag's filled d levels too high, so such a compound's gap is typically 0.6 to 1.1 eV too narrow, and can close."], "caution": "Some of these results are doubtful; see the notes after them.", "values": {"host_band_gap_eV": 0.93, "stable_charges": [0, -1], "transition_levels": [{"charges": "0/-1", "above_valence_band_eV": null, "below_conduction_band_eV": null}]}, "structure": {"cell": {"a": 6.117, "c": 11.803}, "sites": [["Ag", "4a", 0, 0, 0], ["In", "4b", 0, 0, 0.5], ["Se", "8d", 0.2555, 0.25, 0.125]], "relaxed_in": "r²SCAN+rVV10", "starting_structure": "a measured one from the Crystallography Open Database"}, "ground_state": {"method": "r²SCAN+rVV10", "program": "our DFT code", "energy_above_hull_meV_per_atom": 0, "magnetic_order": "none"}, "notes_on_the_results": {"notes": ["Charges from +1 to −1 were calculated, in a supercell of 48 atoms whose images lie 11.3 Å apart. There, at one mean-value k-point, away from Γ, VASP relaxed six defect structures with PBEsol, and then, with r²SCAN+rVV10, the best at each charge that the defect held. A relaxation stops, often at its first step in the second functional, once it is predicted to gain under 4 meV more in the first or 8 meV in the second, and that gain is counted. One that runs out of steps may have up to 50 meV left. The size correction (after Kumagai and Oba) uses a static permittivity of 10.5 to 11.1 by axis, from our DFT code's perturbation theory with r²SCAN. That functional gives this crystal a direct gap of only 0.41 eV, so the permittivity is a rough one, from a coarse k-mesh that avoids the points of high symmetry.", "VASP then ran HSE06 on three of the defect's structures and on the perfect cell, with the atoms held. Those are the states that were stable in r²SCAN or might become so, and the hybrid hasn't tested any other charge. The valence-band top is the perfect cell's highest level, moved by r²SCAN's step from its k-point to the true top, and the gap of 0.9 eV is HSE06's by our DFT code.", "A carrier that is widely spread in r²SCAN isn't shown to be localised in the hybrid. In so small a cell its exchange with itself and the size correction then make its level too deep, so that isn't settled. In our tests such acceptors came out 0.15 to 0.35 eV deeper than measured.", "As the Fermi level rises through the gap, the defect's charge goes from 0 to −1. (0/−1) isn't settled, and came out 0.15 eV above the valence-band top and 0.78 eV below the conduction-band bottom. No positive state was found to be stable in the gap (though the crossing (+1/0) lies only 0.38 eV inside the valence band).", "Counting from the valence-band top, the study from r²SCAN+rVV10's energies, in the same gap, has (0/−1) shallow, about 0.047 eV from the valence-band top by a hydrogen-like model.", "At a charge of −1, it has 2 In at 2.09 Å and 2 Ag at 2.20 Å, where Se had 2 In at 2.60 Å and 2 Ag at 2.64 Å, and lies 0.3 Å off the site. At a charge of 0, with one unpaired electron and 42% of the atoms' spin on one N, it has 2 In at 2.12 Å and 2 Ag at 2.20 Å, where Se had 2 In at 2.60 Å and 2 Ag at 2.64 Å, and lies 0.3 Å off the site."]}, "run_times": {"this_property": ["Our DFT code, r²SCAN single point, 2 runs (8 atoms): 8 s (75 k-points) and 14 s (200 k-points) on 4 vCPUs.", "Our DFT code, r²SCAN single point with band energies, 3 runs (8 atoms, 5×5×5 k-mesh): from 10 s (bands at 3 k-points) to 20 s (bands at 70 k-points) on 4 vCPUs (AMD EPYC), summing to 40 s.", "Our DFT code, HSE06 single point, 2 runs (8 atoms, 75 k-points): 35 to 37 s each on 16 vCPUs (AMD EPYC).", "Our DFT code, r²SCAN DFPT permittivity and Born charges with their ground state (8 atoms, 75 k-points): 2.3 min on 16 vCPUs (AMD EPYC).", "Our DFT code, r²SCAN DFPT Γ-point phonons with their ground state (8 atoms, 75 k-points): 11 min on 16 vCPUs (AMD EPYC).", "pydefect, finite-size charge corrections, 9 runs: 2 to 3 s each on 4 vCPUs (AMD EPYC), summing to 21 s.", "Its runs, timed or not, include those on the perfect crystal, and the semilocal search for the defect's structures."]}}